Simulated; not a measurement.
{"subject": "A step of wet etching: the B–N bond of B(OH)₂–NHBH₂, attacked in water by water, with 3 further water molecules", "context": "The cluster is a free molecule that stands for one site of boron nitride, with no lattice to hold it. The etchant is met in rinses and every aqueous bath. Clusters and etchants are crossed systematically, so this needn't be a workable etch, and one step's rate isn't a film's etch rate.", "cluster_smiles": "B[NH:2][B:1](O)O", "etchant_smiles": "[OH2:3]", "numbered_atoms": "1 is the centre, 2 leaves it, and 3 or an atom like it attacks. Protons on N, O, S and halogens are free to move, so the names are of the starting forms.", "total_charge": 0, "method": {"search": "A learned potential (OrbMol-v2), with a correction for the solvent that we fitted to DFT, searched at random for the complexes, intermediates and saddles, with protons passing directly or by way of the other molecules. It kept only paths on which the named etchant breaks the named bond, though a water may bind the centre too, and which leave the cluster's other bonds whole. So an attack by another of the molecules, on another bond or on a capping group may be faster. Most of that search ran on a quicker network that we taught to copy the potential, which then refined the lowest. All structures are closed shells, so no path by way of radicals, or of the solid's own electrons and holes, was searched.", "structures_and_vibrations": "B3LYP-D4 in PySCF, in a C-PCM continuum of water with SMD's radii (but at least 2 Å for metals), then converged the lowest candidates, followed each saddle downhill to both its ends by relaxations in short steps, and gave the vibrations, by differences of its forces. Its basis is def2-SVP on H to F, and def2-TZVP on heavier atoms without the main groups' f functions, with diffuse functions on N, chalcogens and halogens. Every structure, vibration and energy here is from DFT or beyond. ", "energies": "Final energies are single points by PySCF, in the def2-TZVPD basis with density fitting, in SMD's continuum of water at 25 °C, with SMD18's radii for Br and I and at least 2 Å for each metal. Elements past Kr have def2's scalar-relativistic core potentials, and there is no other relativity, no spin–orbit coupling and no counterpoise correction. The second continuum is C-PCM, with 1.2 times the van der Waals radii (1.32 Å for H, and at least 2.4 Å for metals) and no surface tensions. The values in a vacuum are on the same structures. There most ions with two or more negative charges don't bind their last electrons, which only the basis holds in. CCSD(T) is a composite estimate of its basis limit in a vacuum, with ωB97M-V's solvation energy added: Hartree–Fock in quadruple zeta, MP2's correlation extrapolated from triple and quadruple zeta (both by PySCF), and Psi4's DLPNO-CCSD(T) less its local MP2 in triple zeta, with its normal cut-offs, but for a tight one on pairs and looser ones on triples. The bases are jun-cc-pV(n+d)Z for H, B to F and Al to Cl, cc-pwCVnZ for the d block, and aug-cc-pwCVnZ less its highest diffuse shell for the heavier p block, with core potentials from Cu on. The d block's outer cores and the heavier p block's d shells are correlated, and other cores are frozen. On 14 small reactions of ours, the local approximation was 0.014 eV (0.6% of their mean size) from canonical CCSD(T) on average, and at most 0.04 eV (3%), and bound every complex a little too weakly.", "charges_and_bond_orders": "Charges, Wiberg's bond orders (both in intrinsic atomic orbitals) and frontier levels are ωB97M-V's in SMD. Atoms are numbered by their lines in that point's own structure, and angles are in degrees.", "free_energies": "A free energy adds to each method's energy the zero-point and thermal terms of a rigid rotor and harmonic oscillator, with Grimme's free-rotor entropy for soft modes, at 1 mol/L. Each state is the lowest arrangement that was found for it, with no symmetry number or entropy of conformers, so values are for one bond. Changes of conformer and of hydrogen bonds, the moves of protons away from an intermediate's centre or within the reactants' and products' complexes, and a metal's uptake of water are all taken to be fast.", "barriers_and_rates": "The barrier is the largest rise in free energy along the path, from the separate reactants, their complex, or any intermediate that is reached before that rise's top. B3LYP-D4, with estimated thermal terms, judges which minima off the path are so reached. But where such a minimum seemed deep enough to raise the barrier, and its way in lay within about 30 kJ/mol of that top, ωB97M-V at 25 °C settles it for all methods. Every method's barrier is along the path that is lowest by ωB97M-V, which needn't be its own lowest. Rates are Eyring's, with no tunnelling or recrossing. The continuum is that of pure water at 25 °C at every temperature, which is a rough stand-in for a hot or concentrated bath, and its own entropy is counted in the energy. Bringing molecules together costs a gas's entropy here, so a barrier from the separate reactants probably grows too fast with temperature, by roughly 15 kJ/mol in 100 K, and these rates give no reliable activation energy."}, "known_errors": "These calculations missed their check against measurements, in every method. On 31 measured rates of molecules in water, ωB97M-V's barriers are 13 kJ/mol (17%) off on average, which is over a hundredfold in rate. It orders 49 of 53 clearly different pairs of molecules' rates rightly, but its differences are about as far off as the measured ones are large. Against 19 etch rates of Si, Ge and their compounds, each taken as one site's barrier, it's 27 kJ/mol (30%) off, and orders only 16 of 21 clear pairs rightly, so it doesn't predict selectivities. Its 22 activation energies are 30 kJ/mol (51%) too low on average. No molecule tested an oxidation, fluoride's attack on Si, or any bond of Si or Ge but Si–O, and nothing tested HfO₂, ZrO₂, a low-k film or any III–V compound but AlN. In our own tests, three new searches in place of the one, with an earlier and less thorough way of following them up, moved 102 barriers by 4 kJ/mol (6%) on average, 13 of them by over 10, and by at most 26. Converging and vibrating the structures again in a triple-zeta basis on every atom moved 21 smaller cases' barriers by 1.2 kJ/mol (1.4%) on average, and by at most 4. The forces leave out the grid's response. Adding it, on a finer grid, moved 34 structures' free energies by 0.3 kJ/mol on average (0.4% of a typical barrier), and by at most 3.", "separate_reactants": {"about": "The zero of every level is the cluster alone at 1 mol/L, and the etchant together with its waters at 13.8 mol/L, which is pure water's 55.3 shared among such clusters, each in the continuum.", "cluster": {"centre": "B3", "centre's_charge": 0.95, "centre's_neighbours": [{"atoms": "B3–N2", "group": "NH(B), which leaves", "length_ang": 1.45, "bond_order": 0.92, "charge": -0.84, "hydrogen_bonds_accepted": 0}, {"atoms": "B3–O4", "group": "OH", "length_ang": 1.37, "bond_order": 1.01, "charge": -0.74, "hydrogen_bonds_accepted": 0, "angle_from_the_leaving_atom": 123}, {"atoms": "B3–O5", "group": "OH", "length_ang": 1.371, "bond_order": 1.02, "charge": -0.73, "hydrogen_bonds_accepted": 0, "angle_from_the_leaving_atom": 118}], "highest_filled_eV": -11.04, "lowest_empty_eV": 0.712}, "etchant_with_its_waters": {"molecules": "4 H₂O", "highest_filled_eV": -11.552}}, "mechanism": "associative: the centre takes a new group, and the bond breaks afterwards", "lowest_path_found": [{"point": "the reactants' complex", "molecules": "B₂H₅NO₂ + 4 H₂O", "free_energy_at_25_C_kJ_per_mol": {"ωB97M-V": 14.8, "PBE0-D3(BJ)": 12.3, "r²SCAN-D4": 10.9, "LC-ωPBE-D3(BJ)": 17.6, "CCSD(T)": 15.8, "ωB97M-V in C-PCM": 13.3}, "energy_without_thermal_terms_by_ωB97M-V_kJ_per_mol": -27.5, "centre": "B3", "centre's_charge": 0.91, "centre's_neighbours": [{"atoms": "B3–N2", "group": "NH(B), which leaves", "length_ang": 1.457, "bond_order": 0.92, "charge": -0.82, "hydrogen_bonds_accepted": 0}, {"atoms": "B3–O4", "group": "OH", "length_ang": 1.373, "bond_order": 1.0, "charge": -0.73, "hydrogen_bonds_accepted": 1, "angle_from_the_leaving_atom": 118}, {"atoms": "B3–O5", "group": "OH", "length_ang": 1.364, "bond_order": 1.06, "charge": -0.75, "hydrogen_bonds_accepted": 0, "angle_from_the_leaving_atom": 117}]}, {"point": "saddle 1", "what": "Between the two ends of its descents, B3–O8 forms.", "unstable_mode_per_cm": "176i", "that_mode_mostly_changes": ["B3–O8"], "free_energy_at_25_C_kJ_per_mol": {"ωB97M-V": 50.4, "PBE0-D3(BJ)": 51.5, "r²SCAN-D4": 47.7, "LC-ωPBE-D3(BJ)": 53.4, "CCSD(T)": 54.6, "ωB97M-V in C-PCM": 49.4}, "energy_without_thermal_terms_by_ωB97M-V_kJ_per_mol": 3.0, "centre": "B3", "centre's_charge": 0.87, "centre's_neighbours": [{"atoms": "B3–N2", "group": "NH(B), which leaves", "length_ang": 1.491, "bond_order": 0.84, "charge": -0.81, "hydrogen_bonds_accepted": 0}, {"atoms": "B3–O4", "group": "OH", "length_ang": 1.401, "bond_order": 0.96, "charge": -0.78, "hydrogen_bonds_accepted": 0, "angle_from_the_leaving_atom": 114}, {"atoms": "B3–O5", "group": "OH", "length_ang": 1.418, "bond_order": 0.88, "charge": -0.74, "hydrogen_bonds_accepted": 1, "angle_from_the_leaving_atom": 118}, {"atoms": "B3–O8", "group": "OH₂", "length_ang": 1.87, "bond_order": 0.35, "charge": -0.67, "hydrogen_bonds_accepted": 0, "angle_from_the_leaving_atom": 101}]}, {"point": "intermediate 1", "what": "an adduct", "molecules": "B₂H₇NO₃ + 3 H₂O", "free_energy_at_25_C_kJ_per_mol": {"ωB97M-V": 43.3, "PBE0-D3(BJ)": 42.5, "r²SCAN-D4": 39.7, "LC-ωPBE-D3(BJ)": 41.0, "CCSD(T)": 46.9, "ωB97M-V in C-PCM": 49.4}, "energy_without_thermal_terms_by_ωB97M-V_kJ_per_mol": -1.4, "centre": "B3", "centre's_charge": 0.87, "centre's_neighbours": [{"atoms": "B3–N2", "group": "NH(B), which leaves", "length_ang": 1.516, "bond_order": 0.78, "charge": -0.81, "hydrogen_bonds_accepted": 0}, {"atoms": "B3–O4", "group": "OH", "length_ang": 1.448, "bond_order": 0.84, "charge": -0.75, "hydrogen_bonds_accepted": 1, "angle_from_the_leaving_atom": 110}, {"atoms": "B3–O5", "group": "OH", "length_ang": 1.433, "bond_order": 0.88, "charge": -0.79, "hydrogen_bonds_accepted": 0, "angle_from_the_leaving_atom": 116}, {"atoms": "B3–O9", "group": "OH₂", "length_ang": 1.629, "bond_order": 0.52, "charge": -0.64, "hydrogen_bonds_accepted": 0, "angle_from_the_leaving_atom": 107}], "imaginary_modes_counted_as_real_per_cm": ["125i"]}, {"point": "saddle 2", "what": "Between the two ends of its descents, H17 moves from O9 to O7, H18 moves from O7 to O8 and H20 moves from O8 to N2.", "unstable_mode_per_cm": "1004i", "that_mode_mostly_changes": ["N2–H20", "O8–H20"], "free_energy_at_25_C_kJ_per_mol": {"ωB97M-V": 101.2, "PBE0-D3(BJ)": 93.9, "r²SCAN-D4": 87.0, "LC-ωPBE-D3(BJ)": 93.5, "CCSD(T)": 108.4, "ωB97M-V in C-PCM": 115.7}, "energy_without_thermal_terms_by_ωB97M-V_kJ_per_mol": 64.4, "centre": "B3", "centre's_charge": 0.86, "centre's_neighbours": [{"atoms": "B3–N2", "group": "NH(B), which leaves", "length_ang": 1.598, "bond_order": 0.64, "charge": -0.83, "hydrogen_bonds_accepted": 1}, {"atoms": "B3–O4", "group": "OH", "length_ang": 1.456, "bond_order": 0.84, "charge": -0.81, "hydrogen_bonds_accepted": 0, "angle_from_the_leaving_atom": 105}, {"atoms": "B3–O5", "group": "OH", "length_ang": 1.478, "bond_order": 0.79, "charge": -0.77, "hydrogen_bonds_accepted": 1, "angle_from_the_leaving_atom": 110}, {"atoms": "B3–O9", "group": "OH", "length_ang": 1.47, "bond_order": 0.78, "charge": -0.76, "hydrogen_bonds_accepted": 1, "angle_from_the_leaving_atom": 111}], "other_changing_bonds": [{"atoms": "N2–H20", "length_ang": 1.348, "bond_order": 0.33}, {"atoms": "O7–H18", "length_ang": 1.553, "bond_order": 0.18}, {"atoms": "O8–H18", "length_ang": 1.026, "bond_order": 0.65}, {"atoms": "O8–H20", "length_ang": 1.189, "bond_order": 0.45}]}, {"point": "intermediate 2", "what": "an adduct", "molecules": "B₂H₇NO₃ + 3 H₂O", "free_energy_at_25_C_kJ_per_mol": {"ωB97M-V": 65.9, "PBE0-D3(BJ)": 66.7, "r²SCAN-D4": 63.3, "LC-ωPBE-D3(BJ)": 63.5, "CCSD(T)": 67.9, "ωB97M-V in C-PCM": 71.4}, "energy_without_thermal_terms_by_ωB97M-V_kJ_per_mol": 19.9, "centre": "B3", "centre's_charge": 0.9, "centre's_neighbours": [{"atoms": "B3–N2", "group": "NH₂(B), which leaves", "length_ang": 1.75, "bond_order": 0.46, "charge": -0.76, "hydrogen_bonds_accepted": 0}, {"atoms": "B3–O4", "group": "OH", "length_ang": 1.433, "bond_order": 0.88, "charge": -0.79, "hydrogen_bonds_accepted": 0, "angle_from_the_leaving_atom": 107}, {"atoms": "B3–O5", "group": "OH", "length_ang": 1.443, "bond_order": 0.84, "charge": -0.76, "hydrogen_bonds_accepted": 1, "angle_from_the_leaving_atom": 105}, {"atoms": "B3–O6", "group": "OH", "length_ang": 1.442, "bond_order": 0.83, "charge": -0.75, "hydrogen_bonds_accepted": 1, "angle_from_the_leaving_atom": 102}]}, {"point": "saddle 3", "what": "Between the two ends of its descents, B3–N2 breaks.", "unstable_mode_per_cm": "215i", "that_mode_mostly_changes": ["N2–B3"], "free_energy_at_25_C_kJ_per_mol": {"ωB97M-V": 63.1, "PBE0-D3(BJ)": 66.0, "r²SCAN-D4": 61.0, "LC-ωPBE-D3(BJ)": 62.2, "CCSD(T)": 65.2, "ωB97M-V in C-PCM": 69.8}, "energy_without_thermal_terms_by_ωB97M-V_kJ_per_mol": 24.8, "note": "By ωB97M-V, with the thermal terms, it lies under a neighbouring minimum, and so is no barrier from that side.", "centre": "B3", "centre's_charge": 0.91, "centre's_neighbours": [{"atoms": "B3–N2", "group": "NH₂(B), which leaves", "length_ang": 1.876, "bond_order": 0.36, "charge": -0.77, "hydrogen_bonds_accepted": 0}, {"atoms": "B3–O4", "group": "OH", "length_ang": 1.414, "bond_order": 0.9, "charge": -0.78, "hydrogen_bonds_accepted": 0, "angle_from_the_leaving_atom": 105}, {"atoms": "B3–O5", "group": "OH", "length_ang": 1.432, "bond_order": 0.86, "charge": -0.75, "hydrogen_bonds_accepted": 1, "angle_from_the_leaving_atom": 101}, {"atoms": "B3–O7", "group": "OH", "length_ang": 1.425, "bond_order": 0.88, "charge": -0.74, "hydrogen_bonds_accepted": 1, "angle_from_the_leaving_atom": 103}]}, {"point": "the products' complex", "molecules": "BH₃O₃ + BH₄N + 3 H₂O", "free_energy_at_25_C_kJ_per_mol": {"ωB97M-V": -15.9, "PBE0-D3(BJ)": -16.3, "r²SCAN-D4": -19.2, "LC-ωPBE-D3(BJ)": -14.0, "CCSD(T)": -13.7, "ωB97M-V in C-PCM": -16.2}, "energy_without_thermal_terms_by_ωB97M-V_kJ_per_mol": -55.4, "centre": "B3", "centre's_charge": 0.96, "centre's_neighbours": [{"atoms": "B3–N2", "group": "NH₂(B), which leaves", "length_ang": 3.625, "bond_order": 0, "charge": -0.78, "hydrogen_bonds_accepted": 1}, {"atoms": "B3–O4", "group": "OH", "length_ang": 1.366, "bond_order": 1.03, "charge": -0.78, "hydrogen_bonds_accepted": 0}, {"atoms": "B3–O5", "group": "OH", "length_ang": 1.37, "bond_order": 1.0, "charge": -0.76, "hydrogen_bonds_accepted": 1}, {"atoms": "B3–O7", "group": "OH", "length_ang": 1.381, "bond_order": 0.97, "charge": -0.76, "hydrogen_bonds_accepted": 0}]}], "barrier": {"at_25_C_kJ_per_mol": {"ωB97M-V": 101.2, "PBE0-D3(BJ)": 93.9, "r²SCAN-D4": 87.0, "LC-ωPBE-D3(BJ)": 93.5, "CCSD(T)": 108.4, "ωB97M-V in C-PCM": 115.7}, "range_over_the_methods_kJ_per_mol": 28.7, "that_range_as_percent_of_ωB97M-V's_barrier": 28, "by_ωB97M-V_it_runs": "from the separate reactants to saddle 2", "its_parts_by_ωB97M-V_kJ_per_mol": {"energy_in_a_vacuum": 102.1, "the_continuum": -37.7, "zero_point_energy": -6.0, "thermal_enthalpy": -1.5, "minus_T_times_entropy": 44.2}, "the_same_rise_by_the_structures'_B3LYP-D4_kJ_per_mol": 99.6}, "rates": [{"celsius": 25, "barrier_by_ωB97M-V_kJ_per_mol": 101.2, "log10_of_the_rate_per_second_in_pure_water": {"ωB97M-V": -4.9, "PBE0-D3(BJ)": -3.7, "r²SCAN-D4": -2.4, "LC-ωPBE-D3(BJ)": -3.6, "CCSD(T)": -6.2, "ωB97M-V in C-PCM": -7.5}}, {"celsius": 80, "barrier_by_ωB97M-V_kJ_per_mol": 109.9, "log10_of_the_rate_per_second_in_pure_water": {"ωB97M-V": -3.4, "PBE0-D3(BJ)": -2.3, "r²SCAN-D4": -1.3, "LC-ωPBE-D3(BJ)": -2.2, "CCSD(T)": -4.4, "ωB97M-V in C-PCM": -5.5}}, {"celsius": 160, "barrier_by_ωB97M-V_kJ_per_mol": 122.6, "log10_of_the_rate_per_second_in_pure_water": {"ωB97M-V": -1.8, "PBE0-D3(BJ)": -0.9, "r²SCAN-D4": -0.1, "LC-ωPBE-D3(BJ)": -0.9, "CCSD(T)": -2.7, "ωB97M-V in C-PCM": -3.6}}], "another_path": {"mechanism": "associative: the centre takes a new group, and the bond breaks afterwards", "points": ["the reactants' complex", "saddle 1", "intermediate 1", {"point": "saddle 4", "what": "Between the two ends of its descents, B3–N2 breaks, H17 moves from O6 to O7, H19 moves from O8 to O9, H20 moves from O7 to O8 and H22 moves from O9 to N2.", "unstable_mode_per_cm": "871i", "that_mode_mostly_changes": ["N2–H22", "O9–H22"], "free_energy_at_25_C_kJ_per_mol": {"ωB97M-V": 106.2, "PBE0-D3(BJ)": 99.0, "r²SCAN-D4": 92.3, "LC-ωPBE-D3(BJ)": 100.2, "CCSD(T)": 113.5, "ωB97M-V in C-PCM": 122.8}, "energy_without_thermal_terms_by_ωB97M-V_kJ_per_mol": 65.6, "centre": "B3", "centre's_charge": 0.87, "centre's_neighbours": [{"atoms": "B3–N2", "group": "NH(B), which leaves", "length_ang": 1.615, "bond_order": 0.62, "charge": -0.85, "hydrogen_bonds_accepted": 1}, {"atoms": "B3–O4", "group": "OH", "length_ang": 1.465, "bond_order": 0.82, "charge": -0.82, "hydrogen_bonds_accepted": 0, "angle_from_the_leaving_atom": 110}, {"atoms": "B3–O5", "group": "OH", "length_ang": 1.457, "bond_order": 0.83, "charge": -0.82, "hydrogen_bonds_accepted": 0, "angle_from_the_leaving_atom": 109}, {"atoms": "B3–O6", "group": "OH", "length_ang": 1.471, "bond_order": 0.78, "charge": -0.77, "hydrogen_bonds_accepted": 1, "angle_from_the_leaving_atom": 109}], "other_changing_bonds": [{"atoms": "N2–H22", "length_ang": 1.374, "bond_order": 0.32}, {"atoms": "O8–H19", "length_ang": 1.539, "bond_order": 0.18}, {"atoms": "O9–H19", "length_ang": 1.027, "bond_order": 0.65}, {"atoms": "O9–H22", "length_ang": 1.166, "bond_order": 0.48}]}, "the products' complex"], "barrier_at_25_C_kJ_per_mol": {"ωB97M-V": 106.2, "PBE0-D3(BJ)": 99.0, "r²SCAN-D4": 92.3, "LC-ωPBE-D3(BJ)": 100.2, "CCSD(T)": 113.5, "ωB97M-V in C-PCM": 122.8}}, "net_reaction": {"about": "That bond's reaction with the neutral reagent, between separate molecules in the continuum with no explicit water, each at 1 mol/L but for water, which is pure. Against eight measured equilibria, ωB97M-V's net reactions are 28 kJ/mol (109%) too favourable for the four in which HF replaces a borate's OH, and 6 (47%) off on average for the rest.", "smiles": "BNB(O)O + O >> BN + OB(O)O", "free_energy_at_25_C_kJ_per_mol": {"ωB97M-V": -46.1, "PBE0-D3(BJ)": -44.9, "r²SCAN-D4": -48.3, "LC-ωPBE-D3(BJ)": -45.9, "CCSD(T)": -44.0, "ωB97M-V in C-PCM": -50.4}, "energy_without_thermal_terms_by_ωB97M-V_kJ_per_mol": -34.2}, "other_saddles_or_held_points": {"about": "These are the structures' own B3LYP-D4 energies, with no thermal terms, above the reactants' complex. None is on the paths above.", "list": [{"between": ["intermediate 1", "an adduct"], "is_a_saddle": true, "energy_kJ_per_mol": 43.8, "changing_bonds_ang": ["O–H 1.29", "O–H 1.14"]}, {"between": ["the products' complex", "a side reaction's product"], "is_a_saddle": true, "energy_kJ_per_mol": 46.0, "changing_bonds_ang": ["B–O 2.08", "N–B 2.05"]}, {"between": ["an adduct", "a side reaction's product"], "is_a_saddle": true, "energy_kJ_per_mol": 82.0, "changing_bonds_ang": ["N–H 1.30", "O–H 1.23"]}, {"between": ["intermediate 1", "a side reaction's product"], "is_a_saddle": true, "energy_kJ_per_mol": 90.8, "changing_bonds_ang": ["N–H 1.34", "O–H 1.53", "O–H 1.19", "O–H 1.03"]}, {"between": ["the reactants' complex", "a side reaction's product"], "is_a_saddle": true, "energy_kJ_per_mol": 101.9, "changing_bonds_ang": ["N–H 1.38", "O–H 1.56", "O–H 1.02", "O–H 1.16"]}, {"between": ["the reactants' complex", "the products' complex"], "is_a_saddle": true, "energy_kJ_per_mol": 103.6, "changing_bonds_ang": ["N–B 1.61", "N–H 1.37", "O–H 1.17", "O–H 1.03", "O–H 1.53"]}]}, "starts_in_the_search": 29094, "doubts": ["Some of these results are doubtful; see the notes after them."], "series": ["B(OH)₂ bound to a bridge, in which what changes is the group that leaves", "B(OH)₂–NHBH₂ with each etchant"], "structures_ang": {"the separate cluster": ["B -0.604 -0.347 1.533", "N -0.762 0.022 0.189", "B 0.269 0.190 -0.817", "O 1.601 -0.003 -0.561", "O -0.127 0.558 -2.077", "H 0.505 -0.570 1.964", "H -1.569 -0.442 2.252", "H -1.710 0.199 -0.141", "H 1.787 -0.260 0.355", "H 0.612 0.653 -2.698"], "the reactants' complex": ["B 3.325 -1.101 -0.050", "N 2.662 -0.263 -0.958", "B 1.233 -0.036 -1.127", "O 0.368 -0.684 -0.280", "O 0.851 0.813 -2.124", "O -1.789 1.367 -2.358", "O -2.337 -0.323 -0.297", "O -2.326 0.333 2.329", "O 0.385 -0.100 2.449", "H 2.695 -1.772 0.731", "H 4.534 -1.151 -0.060", "H 3.244 0.274 -1.600", "H -0.599 -0.537 -0.420", "H -0.121 0.998 -2.198", "H -2.129 0.836 -1.599", "H -1.979 2.290 -2.133", "H -2.888 -1.110 -0.429", "H -2.436 -0.069 0.659", "H -1.353 0.213 2.471", "H -2.496 1.270 2.508", "H 0.497 -0.378 1.512", "H 0.656 -0.869 2.974"], "saddle 1": ["B -2.335 -2.587 -0.464", "N -1.982 -1.313 -0.893", "B -0.785 -0.503 -0.526", "O -0.456 0.493 -1.455", "O 0.301 -1.170 0.097", "O 2.943 -0.505 -0.055", "O 0.283 2.419 1.504", "O -1.438 0.457 0.939", "O 1.862 1.903 -0.655", "H -1.614 -3.185 0.308", "H -3.355 -3.109 -0.856", "H -2.618 -0.844 -1.538", "H 0.355 0.991 -1.229", "H 0.027 -1.966 0.575", "H 3.331 -0.561 0.832", "H 2.011 -0.821 0.048", "H 0.784 2.261 2.319", "H 0.938 2.318 0.770", "H -2.278 0.891 0.717", "H -0.811 1.199 1.187", "H 2.408 2.519 -1.166", "H 2.429 1.113 -0.458"], "intermediate 1": ["B 0.188 -0.603 2.344", "N 0.593 -0.469 1.024", "B -0.011 -1.070 -0.229", "O 1.024 -1.350 -1.202", "O -0.901 -2.173 -0.018", "O -2.925 0.666 0.727", "O 2.712 0.703 -1.755", "O 0.496 2.242 -1.435", "O -0.928 0.082 -0.928", "H 0.773 -0.024 3.234", "H -0.763 -1.308 2.620", "H 1.388 0.145 0.847", "H 0.664 -1.750 -2.007", "H -1.319 -2.135 0.854", "H -3.725 0.148 0.543", "H -2.636 0.368 1.605", "H 2.165 -0.100 -1.549", "H 3.378 0.744 -1.053", "H 1.386 1.812 -1.522", "H 0.564 2.820 -0.660", "H -1.703 0.318 -0.337", "H -0.419 0.935 -1.103"], "saddle 2": ["B 0.326 -0.603 -1.770", "N 0.957 -0.330 -0.519", "B 0.226 -0.500 0.892", "O 1.133 0.095 1.862", "O -0.049 -1.929 1.153", "O -1.947 -3.031 -0.475", "O -0.832 2.829 0.600", "O 1.337 2.176 -0.604", "O -1.064 0.204 0.899", "H 0.982 -0.959 -2.718", "H -0.862 -0.424 -1.882", "H 1.925 -0.663 -0.478", "H 0.808 -0.057 2.760", "H 0.763 -2.454 1.136", "H -1.243 -2.633 0.099", "H -1.956 -2.471 -1.265", "H -1.045 1.858 0.727", "H 0.509 2.563 -0.140", "H 2.104 2.390 -0.044", "H 1.167 1.000 -0.584", "H -1.725 -0.236 0.346", "H -1.514 3.175 0.004"], "intermediate 2": ["B -1.631 1.415 1.023", "N -1.312 0.184 0.310", "B -0.475 0.560 -1.180", "O -1.320 1.444 -1.927", "O -0.199 -0.713 -1.799", "O 0.722 1.213 -0.710", "O 2.123 0.766 1.590", "O 1.174 -2.721 -0.570", "O 0.565 -1.536 1.877", "H -0.826 1.855 1.796", "H -2.674 1.966 0.799", "H -0.681 -0.453 0.830", "H -2.069 0.998 -2.348", "H -0.938 -1.054 -2.323", "H 2.108 -2.642 -0.816", "H 1.328 1.391 -1.443", "H 1.618 0.975 0.765", "H 1.891 1.472 2.211", "H 0.715 -1.994 -1.061", "H 1.168 -0.759 1.904", "H 0.848 -2.030 1.073", "H -2.135 -0.338 -0.003"], "saddle 3": ["B -1.877 -0.990 -0.691", "N -0.628 -1.092 0.020", "B -0.129 0.581 0.709", "O 0.227 1.343 -0.428", "O -1.344 0.999 1.342", "O -3.180 2.230 -0.339", "O 0.971 0.271 1.561", "O 3.294 -0.436 0.300", "O 1.738 -1.507 -1.697", "H -1.859 -0.625 -1.837", "H -2.906 -1.237 -0.120", "H -0.643 -1.687 0.851", "H 1.095 1.101 -0.780", "H -1.167 1.543 2.123", "H -2.657 2.530 -1.097", "H -2.519 1.820 0.265", "H 2.509 -0.142 0.823", "H 0.716 -0.197 2.369", "H 3.769 0.379 0.076", "H 2.001 -2.429 -1.838", "H 2.389 -1.152 -1.044", "H 0.199 -1.305 -0.565"], "the products' complex": ["B 1.291 1.582 -1.802", "N 2.035 1.026 -0.765", "B -0.027 -1.948 -0.981", "O -1.372 -1.819 -1.187", "O 0.646 -1.600 0.161", "O -0.604 -0.254 2.194", "O 0.759 -2.471 -1.988", "O -2.882 -0.870 0.852", "O 0.472 2.180 1.653", "H 1.661 2.611 -2.320", "H 0.273 1.035 -2.156", "H 1.796 0.128 -0.342", "H -1.905 -1.454 -0.434", "H 0.119 -1.182 0.883", "H -0.424 -0.513 3.110", "H -0.237 0.661 2.083", "H 2.929 1.403 -0.459", "H 0.245 -2.705 -2.775", "H -2.150 -0.561 1.437", "H -3.375 -0.071 0.611", "H 0.939 1.976 0.819", "H -0.190 2.846 1.407"], "saddle 4": ["B 1.082 -0.105 2.482", "N 0.063 -0.527 1.583", "B -0.955 0.510 0.876", "O -1.727 1.216 1.902", "O -1.857 -0.227 0.001", "O -0.179 1.490 0.102", "O 0.088 1.475 -2.559", "O -0.218 -1.173 -2.396", "O 1.330 -1.515 -0.383", "H 1.601 0.975 2.317", "H 1.463 -0.829 3.371", "H -0.422 -1.374 1.891", "H -2.198 0.595 2.474", "H -1.396 -0.662 -0.732", "H -0.652 1.973 -2.937", "H 0.473 1.959 0.641", "H -0.020 1.549 -1.571", "H -0.030 -1.680 -3.201", "H 0.754 -1.407 -1.226", "H -0.122 -0.208 -2.630", "H 2.146 -1.006 -0.530", "H 0.777 -1.031 0.523"]}, "notes_on_the_results": {"doubts": ["For intermediate 1: a further imaginary mode of 125i cm⁻¹ remained, though it was pushed along that mode and relaxed again."]}, "run_times": ["search by a learned potential (OrbMol-v2) plus a model of solvation, 4 runs (12 to 22 atoms): 287 to 1,413 s each on 16 vCPUs (AMD EPYC).", "convergence of saddles, with the descents to their ends, by B3LYP-D4 in C-PCM water, in PySCF, 18 runs (22 atoms): 173 to 983 s each on 8 vCPUs (AMD EPYC, Intel Xeon).", "relaxation of the lowest candidates by B3LYP-D4 in C-PCM water, in PySCF, 7 runs (22 atoms): 85 to 535 s each on 8 vCPUs (AMD EPYC, Intel Xeon).", "vibrations by B3LYP-D4 in C-PCM water, in PySCF, 8 runs (22 atoms): 258 to 398 s each on 16 vCPUs (AMD EPYC, Intel Xeon).", "def2-TZVPD single points in PySCF, in four functionals in SMD water, and in ωB97M-V also in C-PCM and a vacuum, 15 runs (3 to 22 atoms): 18 to 515 s each on 4 vCPUs (AMD EPYC, Intel Xeon).", "search by a learned potential (OrbMol-v2) plus a model of solvation, 4 runs (3 to 10 atoms): 10 to 325 s each on 4 vCPUs (AMD EPYC, Intel Xeon).", "relaxation of the lowest candidates by B3LYP-D4 in C-PCM water, in PySCF, 5 runs (3 to 12 atoms): 17 to 133 s each on 4 vCPUs (AMD EPYC).", "vibrations by B3LYP-D4 in C-PCM water, in PySCF, 5 runs (3 to 12 atoms): 7 to 235 s each on 4 vCPUs (AMD EPYC, Intel Xeon)."]}